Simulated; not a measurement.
{"formula": "Cr4O2SeS", "space_group": "Pm", "property": "lattice thermal conductivity", "of": {"temperature_K": 600}, "method": {"name": "the phonons' Boltzmann equation by relaxation times, with three-phonon and isotope scattering but none by spins, and wave-like tunnelling between branches, on forces from r²SCAN", "program": "The DFT code and phono3py 4.13, with our own scripts for the force constants", "known_error": "In our tests near 300 K, some in PBEsol, crystals that were too anharmonic for this method or had imaginary modes came out at 0.3 to 4 times the measured value."}, "notes": ["Se and S are ordered here on sites with like surroundings, over which a real sample may mix them at random. The conductivity is the ordered model's. Scattering by disorder is left out, so the disordered alloy's may be several times lower, above all where it mixes unlike masses.", "The forces are those of the antiferromagnetic state that was calculated, at 0 K. Heat that the spins carry is left out, and so is their scattering of phonons. That scattering would lower the lattice's part, above all where the spins are disordered. In our test at 300 K, MnF₂, MnO and MnTe, and NiO and Fe₂O₃ with a U, came out at 0.7 to 1.4 times their measured conductivities, but Cr₂O₃ at 3.4 times.", "An element's sites are numbered in the order in which the structure lists them.", "Wavevectors q are in the reciprocal axes of the conventional cell.", "The remaining notes are on the crystal's structure and ground state.", "r²SCAN can choose the wrong magnetic order, or give one to a crystal that really has none.", "r²SCAN puts the magnetic metals Cr, Fe and Co too low in energy beside many of their compounds, so this crystal's energy above the hull may be too high."], "caution": "Some of these results are doubtful; see the notes after them.", "structure": {"cell": {"a": 3.296, "b": 6.18, "c": 5.973, "beta": 104.03}, "sites": [["Cr", "1a", 0, 0, 0], ["Cr", "1b", 0.3632, 0.5, 0.8458], ["Cr", "2c", 0.6787, 0.2546, 0.4116], ["O", "1a", 0.5979, 0, 0.2042], ["O", "1b", 0.7625, 0.5, 0.6315], ["Se", "1a", 0.3524, 0, 0.6696], ["S", "1b", 0.9935, 0.5, 0.16]], "relaxed_in": "r²SCAN", "starting_structure": "a calculated one from the Open Quantum Materials Database"}, "values": {"conductivity_W_per_m_K": null}, "ground_state": {"method": "r²SCAN", "program": "dft", "energy_above_hull_meV_per_atom": 161, "magnetic_order": "antiferromagnetic"}, "notes_on_the_results": {"notes": ["The conductivity isn't settled, since the fitted force constants give imaginary phonons, among them one of 10i cm⁻¹ at q = (0, 0, 1/2) (in the Brillouin zone of Pm), moving the atoms mostly along b, with 42% of its kinetic energy on Cr (41% on Cr3), 36% on Se and 14% on S, so the crystal may be unstable at 0 K in this method, though the error from the fit or the k-points can be as large in a soft mode.", "With the imaginary modes simply left out, phono3py gives 1.8 W/(m K) at 600 K, as a mean over directions, with principal values from 1.3 to 2.2. That is by relaxation times and tunnelling, and without four-phonon scattering. It may be far off, and counts as no value. In our test in DFT, five real crystals with modes of up to 110i cm⁻¹ came out at 0.3 to 1.9 times their measured conductivities.", "Its harmonic spectrum, by frozen waves, leaves it unsettled whether any mode is imaginary. The lowest came out at 9i cm⁻¹ at q = (0, 0, 1/2).", "The remaining notes are on the crystal's structure and ground state.", "The crystal's relaxation began in space group Amm2 with 8 atoms in the primitive cell, and didn't keep that symmetry.", "Without a U, the gap in r²SCAN of a compound with moments on an open d shell can be several times too narrow."]}, "run_times": {"this_property": ["Drawing of randomly displaced supercells: 2 s on 4 vCPUs (AMD EPYC).", "r²SCAN single point, 90 runs (spin-polarised): from 23 s (64 atoms, 2×2×2 k-mesh) to 2.9 min (80 atoms, 18 k-points) on 16 vCPUs, summing to 97 min.", "PBEsol+U single point, 4 runs (16 atoms, spin-polarised): from 12 s (3×3×3 k-mesh, light settings) to 23 s (36 k-points) on 4 vCPUs (Intel Xeon), summing to 68 s.", "PBEsol+U single point (16 atoms, 144 k-points, spin-polarised): 24 s on 16 vCPUs (Intel Xeon).", "PBEsol+U search for the lowest filling of the orbitals, 2 runs (16 atoms, 12 k-points, spin-polarised, light settings): 16 to 51 s each on 4 vCPUs (Intel Xeon).", "PBEsol+U relaxation (16 atoms, 36 k-points, spin-polarised, 6 steps): 9 s on 16 vCPUs (AMD EPYC).", "PBEsol+U single point with band energies, 4 runs (16 atoms, 144 k-points, spin-polarised): from 27 s (bands at 15 k-points) to 67 s (bands at 113 k-points) on 16 vCPUs (Intel Xeon), summing to 3.0 min.", "PBEsol+U DFPT permittivity and Born charges with their ground state (16 atoms, 96 k-points, further k-points of its own for the field's response, spin-polarised): 2.0 min on 16 vCPUs (Intel Xeon).", "phono3py, harmonic phonons, after a fit of force constants to given forces (8 atoms, 1,377 q-points): 75 s on 16 vCPUs (AMD EPYC).", "phono3py, phonon Boltzmann transport by relaxation times with three-phonon scattering, after a fit of force constants to given forces (8 atoms, 1,377 q-points): 4.3 min on 16 vCPUs (AMD EPYC).", "Together these used 29 vCPU-hours."]}}